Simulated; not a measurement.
{"formula": "ZrTi2O6", "space_group": "P1", "property": "band gap under pressure", "method": {"name": "r²SCAN, from cells of slightly less and more volume with the shape and atoms relaxed, at 0 K", "program": "dft", "known_error": "In our tests of r²SCAN on nine mostly stiff crystals without moments, the gap's dE/d ln V was on average 1.0 eV from the measured one and its dE/dP 7 meV per GPa, though a soft crystal's error per GPa can be many times that."}, "notes": ["The remaining notes are on the crystal's structure and ground state.", "In a wide-gap oxide of Ti, V, Nb, Ta, Mo or W, the gap in r²SCAN is typically 0 to 15% below the measured edge of absorption, by our tests."], "caution": "Some of these results are doubtful; see the notes after them.", "values": {"gap_slope_with_pressure_meV_per_GPa": null, "gap_slope_with_log_volume_eV": null, "least_direct_gap_slope_with_log_volume_eV": null, "hydrostatic_bulk_modulus_GPa": 159}, "structure": {"cell": {"a": 4.721, "b": 5.544, "c": 15.002, "alpha": 89.94, "beta": 88.8, "gamma": 89.93}, "sites": [["Zr", "1a", 0, 0, 0], ["Zr", "1a", 0.0108, 0.9789, 0.3289], ["Zr", "1a", 0.4954, 0.1112, 0.5041], ["Zr", "1a", 0.9803, 0.595, 0.8342], ["Ti", "1a", 0.4764, 0.489, 0.664], ["Ti", "1a", 0.5022, 0.4764, 0.3324], ["Ti", "1a", 0.4988, 0.4731, 1.0024], ["Ti", "1a", 0.4814, 0.123, 0.8305], ["Ti", "1a", 0.5136, 0.1151, 0.1677], ["Ti", "1a", 0.9873, 0.6203, 0.5009], ["Ti", "1a", 1.0081, 0.6047, 0.1646], ["Ti", "1a", 0.9811, 0.9838, 0.6707], ["O", "1a", 0.186, 0.9127, 0.5623], ["O", "1a", 0.2023, 0.6887, 0.7183], ["O", "1a", 0.2315, 0.6754, 0.0566], ["O", "1a", 0.2268, 0.9047, 0.8852], ["O", "1a", 0.2505, 0.9011, 0.2165], ["O", "1a", 0.2469, 0.6807, 0.3939], ["O", "1a", 0.226, 0.1918, 0.7287], ["O", "1a", 0.2728, 0.4139, 0.2248], ["O", "1a", 0.2549, 0.421, 0.5584], ["O", "1a", 0.2598, 0.3918, 0.9027], ["O", "1a", 0.29, 0.1973, 0.3887], ["O", "1a", 0.309, 0.1849, 0.0624], ["O", "1a", 0.6663, 0.4175, 0.7723], ["O", "1a", 0.7154, 0.1908, 0.2729], ["O", "1a", 0.7207, 0.2028, 0.9309], ["O", "1a", 0.713, 0.1907, 0.6181], ["O", "1a", 0.7413, 0.4151, 0.4414], ["O", "1a", 0.7562, 0.4023, 0.1044], ["O", "1a", 0.7387, 0.686, 0.6071], ["O", "1a", 0.7535, 0.6922, 0.949], ["O", "1a", 0.7458, 0.9162, 0.7766], ["O", "1a", 0.7807, 0.9062, 0.117], ["O", "1a", 0.7817, 0.6683, 0.2739], ["O", "1a", 0.7845, 0.8968, 0.443]], "relaxed_in": "r²SCAN", "starting_structure": "a calculated one from the Materials Project"}, "ground_state": {"method": "r²SCAN", "program": "dft", "energy_above_hull_meV_per_atom": 32, "band_gap_eV": 3.16, "magnetic_order": "none"}, "notes_on_the_results": {"notes": ["With 2% less and more volume (steps of 0.02 in ln V), and the shape and atoms relaxed, the pressure changes by +2.91 and −3.47 GPa, which is a bulk modulus of 159 GPa. Each 1% of volume changes a by −0.03%, b by 0.68% and c by 0.35%, and the angles too.", "The r²SCAN gap changes by +1 meV when squeezed and by −16 meV when stretched. Those make no single slope. The squeezed side alone gives a dE/d ln V of −0.03 eV and the stretched side −0.79, and neither counts as a result.", "The least direct gap changes by +3 meV when squeezed and by −18 meV when stretched. Those make no single slope. The squeezed side alone gives a dE/d ln V of −0.17 eV and the stretched side −0.90, and neither counts as a result."]}, "run_times": {"this_property": ["r²SCAN relaxation in a fixed cell, 11 runs (36 atoms, 100 k-points): from 87 s (4 steps) to 3.1 min (8 steps) on 16 vCPUs, summing to 28 min.", "r²SCAN single point with band energies, 3 runs (36 atoms, 24 k-points, bands at 48 k-points): 25 to 26 s each on 16 vCPUs (AMD EPYC), summing to 76 s.", "Together these used 7.8 vCPU-hours."]}}